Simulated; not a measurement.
{"formula": "NiPO4", "space_group": "P2_1/c", "property": "altermagnetism and spin splitting", "method": {"name": "r²SCAN+U (U = 2.4 eV on Ni)", "program": "dft", "known_error": "Its classing of a given order agreed with a second analysis for all 137 antiferromagnets in our tests, so it is as sure as the calculated order and structure."}, "notes": ["The remaining notes are on the crystal's structure and ground state.", "In our tests on oxides, the gap in r²SCAN with a U missed measured ones by 0.5 eV on average, and was about as often too wide as too narrow.", "r²SCAN+U can choose the wrong magnetic order, or give one to a crystal that really has none."], "caution": "The crystal's structure or ground state is in some doubt; see the notes after the results.", "values": {"is_altermagnet": false, "largest_spin_moment_within_a_sphere_μB": 2.0, "best_other_order_less_best_altermagnet_meV_per_magnetic_atom": -7.2}, "structure": {"cell": {"a": 4.985, "b": 9.984, "c": 8.689, "beta": 122.1}, "sites": [["Ni", "4e", 0.1673, 0.1722, 0.4654], ["P", "4e", 0.1275, 0.6012, 0.8031], ["O", "4e", 0.1275, 0.6506, 0.9706], ["O", "4e", 0.092, 0.0523, 0.2866], ["O", "4e", 0.1451, 0.1592, 0.8761], ["O", "4e", 0.4438, 0.645, 0.8266]], "relaxed_in": "r²SCAN+U (U = 2.4 eV on Ni)", "starting_structure": "a calculated one from the Alexandria database"}, "ground_state": {"method": "r²SCAN+U", "program": "dft", "energy_above_hull_meV_per_atom": 207, "magnetic_order": "antiferromagnetic"}, "notes_on_the_results": {"notes": ["In the calculated order, spins are opposed in all of the Ni–Ni pairs at 4.00 Å and in all at 4.59 Å. The real crystal's pattern can be another.", "It isn't an altermagnet, since an inversion takes one spin's atoms to the other's, which makes the two spins' bands the same at every k-point. Of the orders that were searched, the best altermagnet lies 7.2 meV per Ni higher. That compares the best order of each sort on the structure and k-points of the search's rougher runs, and so leaves out what each gains by relaxing.", "The remaining notes are on the crystal's structure and ground state.", "Another structure of this formula, one from the Materials Project in space group P2_1/m, lies 83 meV per atom below the crystal."]}}